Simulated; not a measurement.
{"formula": "Y4Fe2InGe4", "space_group": "C2/m", "property": "electric field gradients and quadrupole couplings", "method": {"name": "r²SCAN", "program": "dft", "known_error": "In our tests on 74 crystals, none a known magnet or with a U, 83 quadrupole couplings lay typically 10% from the measured ones, but small ones can be far off, and in four salts with nearly degenerate d orbitals Fe's Mössbauer splittings were mostly 1.6 to 3 times too large."}, "notes": ["The gradients are for atoms at rest. Vzz is the tensor's principal value of largest size. A coupling is the size of eQVzz/h, for the isotope's tabulated quadrupole moment Q (Stone, IAEA, INDC(NDS)-0833, 2021). A site's number counts its element's sites in the structure's order.", "Spin–orbit coupling is left out, which can move the gradients at and beside In. In our tests it moved some heavy elements' by next to nothing, and Bi's in Bi₂Se₃ by over half.", "The gradients are those of the magnetic state, whose order, uneven filling of the orbitals or slight distortion can give a site a gradient or an asymmetry that the structure's symmetry forbids. Where it makes a site's atoms differ, the largest is given. An NQR line leaves out the hyperfine field of that order, which would split it.", "The remaining notes are on the crystal's structure and ground state.", "r²SCAN puts the magnetic metals Cr, Fe and Co too low in energy beside many of their compounds, so one that has been made can seem unstable, most of all where that element is among its competing phases.", "r²SCAN can give a metal moments that are too large, or that the real one lacks, and can choose the wrong order."], "caution": "Some of these results are doubtful; see the notes after them.", "structure": {"cell": {"a": 15.742, "b": 4.14, "c": 7.169, "beta": 105.93}, "sites": [["Y", "4i", 0.3462, 0, 0.0787], ["Y", "4i", 0.4195, 0, 0.6372], ["Fe", "4i", 0.2265, 0, 0.598], ["In", "2a", 0, 0, 0], ["Ge", "4i", 0.0684, 0, 0.6477], ["Ge", "4i", 0.1943, 0, 0.2355]], "relaxed_in": "r²SCAN", "starting_structure": "a calculated one, made by putting other elements into a structure from the Materials Project or the Crystallography Open Database and relaxing it with the learned potential PET-OMat"}, "values": {"sites": {"Y1": {"Vzz_1e21_V_per_m2": 3.07, "asymmetry": 0.99}, "Y2": {"Vzz_1e21_V_per_m2": -3.34, "asymmetry": 0.79}, "Fe": {"Vzz_1e21_V_per_m2": 1.71, "asymmetry": 0.92}, "In": {"Vzz_1e21_V_per_m2": -8.83, "asymmetry": 0.7, "Vzz_axis": "along b", "isotope": "115In", "quadrupole_coupling_size_MHz": 165, "highest_NQR_line_MHz": 26.3}, "Ge1": {"Vzz_1e21_V_per_m2": -10.7, "asymmetry": 0.51, "isotope": "73Ge", "quadrupole_coupling_size_MHz": 50.7, "highest_NQR_line_MHz": 8.27}, "Ge2": {"Vzz_1e21_V_per_m2": 10.3, "asymmetry": 0.17, "isotope": "73Ge", "quadrupole_coupling_size_MHz": 48.7, "highest_NQR_line_MHz": 8.1}}}, "ground_state": {"method": "r²SCAN", "program": "dft", "energy_above_hull_meV_per_atom": 11, "magnetic_order": "ferromagnetic"}, "notes_on_the_results": {"notes": ["By Löwdin's projections, In's p orbital along the axis of Vzz holds 0.89 electrons, and the two across it 0.67 each on average. These counts move charge from anions to cations, so they compare only between sites with like neighbours, and to about 0.03 electron. In our tests such counts followed large changes of a gradient, but not always those of about 10%.", "At Y1, Y2, Fe, Ge1 and Ge2, a coarser mesh of k-points may change the gradient by up to a quarter, or by 0.04 × 10²¹ V/m² where it is small.", "Where the asymmetry is near 1, Vzz's sign and axis say little."]}, "run_times": {"this_property": ["r²SCAN single point with electric field gradients, 2 runs (11 atoms, spin-polarised): 78 s (432 k-points) and 1.7 min (972 k-points) on 16 vCPUs (AMD EPYC).", "r²SCAN single point (11 atoms, 480 k-points, spin-polarised): 74 s on 16 vCPUs (AMD EPYC).", "Together these used 67 vCPU-minutes."]}}